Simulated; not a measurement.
{"formula": "DyBi2O4I", "space_group": "P4/mmm", "property": "Bader charges", "method": {"name": "r²SCAN, with Bader's analysis of the density", "program": "our DFT code", "known_error": "In our tests on ten compounds of lanthanides with 4f in the core, our DFT code's charge on the lanthanide was 0.03 to 0.08 e higher than VASP's, and no other element's differed by more."}, "notes": ["A Bader charge is not an oxidation state: in a salt it's usually smaller, and in an alloy it also counts how the atoms share the space.", "Our own script averages the atoms' charges, and gives any maximum of the density on a bond between two like atoms of a non-metal or metalloid to those atoms.", "The values leave out spin–orbit coupling.", "The remaining notes are on the crystal's structure and ground state.", "Dy is calculated as trivalent, with its 4f electrons held in the core, so their moment and levels are left out. Its PAW file is pslibrary's, regenerated with an added f projector that was set by agreement with VASP.", "The gap in r²SCAN is typically 20 to 30% too narrow, by our tests.", "With spin–orbit coupling a gap in r²SCAN is usually too narrow, so it needn't be nearer the real one than the gap without.", "The ground state's values with spin–orbit coupling are our DFT code's without it, plus the changes that VASP finds in r²SCAN, since our DFT code can't add it with our PAW files that hold 4f electrons in the core."], "caution": "The crystal's structure or ground state is in some doubt; see the notes after the results.", "values": {"mean_charges_e": {"Dy": 2.25, "Bi": 1.83, "O": -1.32, "I": -0.65}, "mean_basin_volumes_Å3": {"Dy": 13.1, "Bi": 20.4, "O": 13.4, "I": 40.1}}, "structure": {"cell": {"a": 3.907, "c": 9.677}, "sites": [["Dy", "1a", 0, 0, 0], ["Bi", "2h", 0.5, 0.5, 0.2543], ["O", "4i", 0, 0.5, 0.1414], ["I", "1b", 0, 0, 0.5]], "relaxed_in": "r²SCAN", "starting_structure": "a measured one from the Crystallography Open Database"}, "ground_state": {"method": "r²SCAN", "program": "our DFT code", "energy_above_hull_meV_per_atom": 0, "magnetic_order_without_4f_moments": "none"}, "notes_on_the_results": {"notes": ["The remaining notes are on the crystal's structure and ground state.", "The ground state's band edges weren't searched for again with spin–orbit coupling, so its gap with that may be too wide."]}, "run_times": {"this_property": ["Our DFT code, r²SCAN single point with Bader charges (8 atoms, 256 k-points): 9 s on 4 vCPUs (AMD EPYC)."]}}